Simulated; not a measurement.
{"formula": "Pb6Se5", "space_group": "C2/m", "property": "Seebeck coefficient against doping and temperature", "of": {"carriers": "holes"}, "method": {"name": "Boltzmann equation at a constant relaxation time, on r²SCAN's bands with spin–orbit coupling and without rVV10", "program": "The DFT code and BoltzTraP2 26.3.1", "known_error": "In our tests on six undoped semimetals at 300 K, it had the wrong sign in four, and missed the measured coefficients by 9 to 177 μV/K. In later tests with the DFT code on ScAs and WSi₂, whose bands overlap by over 1 eV, it had the right signs, and missed their small coefficients by up to 7 μV/K. Our only test on a doped crystal whose bands overlap by over 0.1 eV in r²SCAN was Cu₃SbSe₄, which is really a semiconductor, and there it missed measured coefficients by up to 340 μV/K."}, "notes": ["BoltzTraP2 interpolated the bands from 806 k-points that symmetry leaves distinct, and misses further points near the edges by about 5 meV.", "Each mass is that of one parabolic band with as many holes and the same conductivity or Seebeck coefficient. Those are of the holes alone, and count the undoped crystal's own among them.", "The values without an axis are for grains of all orientations side by side. In so low a symmetry the axes are the conductivity's principal ones, which are found anew at each doping and temperature.", "While one sign of carrier conducts, the coefficient depends on how the relaxation time changes with energy, and not on its length. The second set of values has scattering in proportion to the density of states, which in doped crystals missed measurements by more, nearly always falling short, and sometimes had the wrong sign. Among undoped semimetals it had the measured sign in CoSi, NbP, NbAs, TaAs and ScAs, but on r²SCAN's bands not in Fe₂VAl.", "Doping only moves the Fermi level in the static crystal's bands, which is crude at 10²¹ per cm³. Phonon drag and polarons are left out, and whether the crystal can be so doped or so heated isn't calculated."], "caution": "Some of these results are doubtful; see the notes after them.", "values": {"net_doping_per_cm3": [1e+18, 1e+19, 1e+20, 1e+21], "seebeck_coefficient_microvolt_per_K": {"300 K": [-15, -14, -5, 26], "600 K": [-14, -13, -4, 37], "900 K": [-9, -9, -3, 31]}, "seebeck_coefficient_with_scattering_by_density_of_states_microvolt_per_K": {"300 K": [9, 9, 12, 3], "600 K": [15, 15, 17, 10], "900 K": [18, 18, 18, 11]}, "seebeck_coefficient_by_axis_microvolt_per_K": {"best conducting": {"300 K": [40, 41, 44, 28], "600 K": [68, 68, 71, 48], "900 K": [76, 77, 78, 56]}, "second": {"300 K": [-42, -42, -35, 14], "600 K": [-59, -59, -54, 11], "900 K": [-61, -61, -59, -11]}, "third": {"300 K": [-68, -68, -67, 32], "600 K": [-92, -92, -89, 17], "900 K": [-93, -92, -91, -21]}}, "conductivity_over_relaxation_time_1e18_per_ohm_m_s": {"300 K": [46, 46, 45, 75], "600 K": [54, 54, 53, 73], "900 K": [62, 62, 62, 73]}, "conductivity_over_relaxation_time_by_axis_1e18_per_ohm_m_s": {"best conducting": {"300 K": [56, 57, 63, 160], "600 K": [68, 69, 74, 150], "900 K": [81, 82, 86, 140]}, "second": {"300 K": [44, 44, 40, 42], "600 K": [51, 51, 48, 42], "900 K": [58, 57, 55, 46]}, "third": {"300 K": [37, 36, 31, 26], "600 K": [42, 42, 38, 27], "900 K": [48, 48, 45, 32]}}, "undoped_seebeck_coefficient_microvolt_per_K": {"300 K": -15, "600 K": -14, "900 K": -9}, "undoped_seebeck_coefficient_with_scattering_by_density_of_states_microvolt_per_K": {"300 K": 9, "600 K": 15, "900 K": 18}, "undoped_seebeck_coefficient_by_axis_microvolt_per_K": {"best conducting": {"300 K": 40, "600 K": 68, "900 K": 76}, "second": {"300 K": -42, "600 K": -59, "900 K": -61}, "third": {"300 K": -68, "600 K": -92, "900 K": -93}}, "undoped_conductivity_over_relaxation_time_1e18_per_ohm_m_s": {"300 K": 46, "600 K": 54, "900 K": 62}, "undoped_conductivity_over_relaxation_time_by_axis_1e18_per_ohm_m_s": {"best conducting": {"300 K": 56, "600 K": 68, "900 K": 81}, "second": {"300 K": 45, "600 K": 51, "900 K": 58}, "third": {"300 K": 37, "600 K": 42, "900 K": 48}}, "undoped_carriers_of_each_sign_per_cm3": {"300 K": 2.2e+20, "600 K": 3e+20, "900 K": 4.2e+20}, "fermi_level_below_the_valence_band_top_eV": {"300 K": [0.37, 0.37, 0.39, 0.55], "600 K": [0.38, 0.38, 0.39, 0.55], "900 K": [0.39, 0.39, 0.4, 0.54]}, "conductivity_mass_in_electron_masses": {"300 K": [0.25, 0.25, 0.26, 0.38], "600 K": [0.28, 0.29, 0.29, 0.41], "900 K": [0.34, 0.34, 0.35, 0.46]}, "seebeck_mass_in_electron_masses": {"300 K": [0.68, 0.69, 0.74, 0.92], "600 K": [0.77, 0.77, 0.8, 0.84], "900 K": [0.78, 0.78, 0.79, 0.74]}, "highest_power_factor_over_relaxation_time_1e10_W_per_m_K2_s": {"300 K": 5.3, "600 K": 9.9, "900 K": 7.0}, "doping_at_that_power_factor_per_cm3": {"300 K": 8e+20, "600 K": 1e+21, "900 K": 1e+21}, "seebeck_coefficient_at_that_power_factor_microvolt_per_K": {"300 K": 28, "600 K": 37, "900 K": 31}, "overlap_of_these_bands_eV": 0.55}, "structure": {"cell": {"a": 7.348, "b": 12.75, "c": 7.431, "beta": 109.3}, "sites": [["Pb", "4i", 0.2624, 0, 0.7514], ["Pb", "8j", 0.2341, 0.3424, 0.736], ["Se", "2a", 0, 0, 0], ["Se", "4g", 0, 0.3239, 0], ["Se", "4h", 0, 0.1653, 0.5]], "relaxed_in": "r²SCAN+rVV10", "starting_structure": "a calculated one from the Alexandria database"}, "ground_state": {"method": "r²SCAN+rVV10", "program": "dft", "energy_above_hull_meV_per_atom": 110, "magnetic_order": "none"}, "notes_on_the_results": {"notes": ["The undoped crystal's own electrons and holes change the coefficient by 10 μV/K or more up to 10²⁰ per cm³ at 300 K, up to 10²¹ at 600 K and up to 10²¹ at 900 K, and the second set's often at heavier doping and lower temperature too. Those values, of which some even have their sign reversed, hang on the overlap, and on giving electrons and holes the same relaxation time. r²SCAN can close a real gap. HSE06 gives these bands no gap.", "The bands have an overlap of 0.55 eV, against an overlap of 0.47 eV without spin–orbit coupling. A narrow gap or an overlap can change much with the method, and these results with it.", "Within 0.3 eV of their top, the valence bands have maxima at the zone-boundary point k = (0, 0, 0.5) (one valley) and at a point near k = (0.47, 0, 0) (2 valleys, 0.17 eV lower). Here k is in the reciprocal axes of the conventional cell. Valleys with a barrier of under 15 meV between them count as one.", "If the real crystal has a gap, even HSE06 may leave it too narrow or closed, since the structure was relaxed without one, which can move the bonds that set it.", "The undoped values hang on the overlap, and the coefficient above all on the assumption that electrons and holes have the same relaxation time. At 300, 600 and 900 K the two sets disagree even in its sign, so the bands alone don't settle it.", "The highest power factor is sought among the dopings of 10¹⁷ to 10²¹ per cm³ that give the coefficient the carriers' own sign, and leave the Fermi level within 0.5 eV of the overlap. At 900 K it is still rising at one of those limits. At 300, 600 and 900 K its coefficient is under 100 μV/K in size, so the carriers' own conduction of heat would leave a poor thermoelectric.", "The remaining notes are on the crystal's structure and ground state.", "Spin–orbit coupling takes the ground state's density of states at the Fermi level from 0.08 to 0.15 per eV per atom."]}, "run_times": {"this_property": ["r²SCAN single point, 3 runs (11 atoms): from 4 s (3×3×3 k-mesh) to 79 s (288 k-points) on 4 vCPUs, summing to 1.9 min.", "r²SCAN single point with band energies, 3 runs (11 atoms, 135 k-points): from 12 s (bands at 34 k-points) to 82 s (bands at 241 k-points) on 4 vCPUs, summing to 2.4 min.", "r²SCAN+SOC single point with band energies, 7 runs (11 atoms, 180 k-points): from 46 s (bands at 39 k-points) to 88 s (bands at 131 k-points) on 16 vCPUs (AMD EPYC), summing to 8.8 min.", "BoltzTraP2, band interpolation and Boltzmann transport (11 atoms, 8 bands, 806 irreducible k-points): 28 s on 4 vCPUs (AMD EPYC).", "BoltzTraP2, band interpolation and search for valleys (11 atoms, 8 bands, 806 irreducible k-points): 23 s on 4 vCPUs (AMD EPYC).", "Together these used 2.7 vCPU-hours."]}}